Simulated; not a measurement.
{"formula": "Ca2CoIr3Ge4", "space_group": "P-4m2", "property": "electric field gradients and quadrupole couplings", "method": {"name": "r²SCAN", "program": "dft", "known_error": "These runs use the DFT code's usual PAW data, as the ground state did."}, "notes": ["The gradients are for atoms at rest. Vzz is the tensor's principal value of largest size. A coupling is the size of eQVzz/h, for the isotope's tabulated quadrupole moment Q (Stone, IAEA, INDC(NDS)-0833, 2021). A site's number counts its element's sites in the structure's order.", "Spin–orbit coupling is left out, which can move the gradients at and beside Ir. In our tests it moved some heavy elements' by next to nothing, and Bi's in Bi₂Se₃ by over half.", "The remaining notes are on the crystal's structure and ground state.", "r²SCAN puts the magnetic metals Cr, Fe and Co too low in energy beside many of their compounds, so one that has been made can seem unstable, most of all where that element is among its competing phases."], "caution": "Some of these results are doubtful; see the notes after them.", "structure": {"cell": {"a": 4.148, "c": 10.222}, "sites": [["Ca", "2g", 0, 0.5, 0.2451], ["Co", "1a", 0, 0, 0], ["Ir", "1b", 0.5, 0.5, 0], ["Ir", "2g", 0, 0.5, 0.6319], ["Ge", "1c", 0.5, 0.5, 0.5], ["Ge", "1d", 0, 0, 0.5], ["Ge", "2g", 0, 0.5, 0.8755]], "relaxed_in": "r²SCAN", "starting_structure": "a calculated one from the Alexandria database"}, "values": {"sites": {"Ca": {"Vzz_1e21_V_per_m2": 1.16, "asymmetry": 0.2, "isotope": "43Ca", "quadrupole_coupling_size_MHz": 1.14, "highest_NQR_line_MHz": 0.243}, "Co": {"Vzz_1e21_V_per_m2": -3.94, "asymmetry": 0.05, "isotope": "59Co", "quadrupole_coupling_size_MHz": 40.0, "highest_NQR_line_MHz": 8.57}, "Ir1": {"Vzz_1e21_V_per_m2": 12.0, "asymmetry": 0.11, "Vzz_axis": "along c", "isotope": "191Ir", "quadrupole_coupling_size_MHz": 238, "highest_NQR_line_MHz": 119}, "Ir2": {"Vzz_1e21_V_per_m2": -13.4, "asymmetry": 0.17, "Vzz_axis": "along c (towards a neighbouring Ge)", "isotope": "191Ir", "quadrupole_coupling_size_MHz": 264, "highest_NQR_line_MHz": 133}, "Ge1": {"Vzz_1e21_V_per_m2": -6.22, "asymmetry": 0.04, "isotope": "73Ge", "quadrupole_coupling_size_MHz": 29.5, "highest_NQR_line_MHz": 4.91}, "Ge2": {"Vzz_1e21_V_per_m2": -6.07, "asymmetry": 0.06, "isotope": "73Ge", "quadrupole_coupling_size_MHz": 28.8, "highest_NQR_line_MHz": 4.79}, "Ge3": {"Vzz_1e21_V_per_m2": 3.68, "asymmetry": 0.94, "isotope": "73Ge", "quadrupole_coupling_size_MHz": 17.4, "highest_NQR_line_MHz": 2.69}}}, "ground_state": {"method": "r²SCAN", "program": "dft", "energy_above_hull_meV_per_atom": 68, "magnetic_order": "antiferromagnetic"}, "notes_on_the_results": {"notes": ["By Löwdin's projections in the DFT code, Ir1's d orbitals hold 8.14 electrons, and dxy + dx²−y² − (dxz + dyz)/2 − dz² is −0.20, with z along the axis of Vzz; Ir2's d orbitals hold 8.18 electrons, and dxy + dx²−y² − (dxz + dyz)/2 − dz² is +0.02, with z along the axis of Vzz. These counts move charge from anions to cations, so they compare only between sites with like neighbours, and to about 0.03 electron. A positive imbalance makes Vzz more positive, but uneven p orbitals, which aren't counted, often outweigh it.", "The gradient at Ir1 and Ir2 is less sure than the known error says.", "At Ca, Co, Ge1, Ge2 and Ge3, a coarser mesh of k-points may change the gradient by up to a quarter, or by 0.04 × 10²¹ V/m² where it is small.", "The gradients are those of the magnetic state, whose order, uneven filling of the orbitals or slight distortion can give a site a gradient or an asymmetry that the structure's symmetry forbids. Where it makes a site's atoms differ, the largest is given. Vzz runs from −3.42 to +3.68 at Ge3. An NQR line leaves out the hyperfine field of that order, which would split it.", "Where the asymmetry is near 1, Vzz's sign and axis say little.", "The remaining notes are on the crystal's structure and ground state.", "Only some starts reach its moments, and DFT often gives such a metal moments that the real one lacks, so this one's may not be real.", "In its magnetic order, a distortion strains the crystal by up to 0.3% and shifts atoms by up to 0.01 Å, which is averaged out in the structure that is given."]}, "run_times": {"this_property": ["r²SCAN single point with electric field gradients (20 atoms, 540 k-points, spin-polarised): 6.8 min on 16 vCPUs (Intel Xeon).", "r²SCAN single point with electric field gradients on a coarser k-mesh as a check (20 atoms, 270 k-points, spin-polarised): 3.0 min on 16 vCPUs (Intel Xeon).", "r²SCAN single point (20 atoms, 288 k-points, spin-polarised): 3.2 min on 16 vCPUs (AMD EPYC).", "Together these used 3.5 vCPU-hours."]}}